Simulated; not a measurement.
{"formula": "Co(H2SeO3)2Cl2·2H2O", "space_group": "P2_1/c", "property": "magnetic ground state among collinear orders", "method": {"name": "r²SCAN+U+rVV10 (U = 2.3 eV on Co)", "program": "dft", "known_error": "On oxides and halides with a U in our tests, it told rightly whether a magnet has a net moment or is an antiferromagnet in 158 of 184, missed measured ordered moments by 0.3 μB on average, and gave an order to 10 of 11 that really have none. Its competing phases and elements may have used any of our builds. Put on one zero, their energies agreed within 0.13 meV per atom in nine of ten, but about one magnetic run in fifty ended in another state."}, "notes": ["The moments are spins alone, and a site's is that within a sphere whose radius is about 0.4 of its atom's shortest bond.", "In our tests on oxides, the gap in r²SCAN with a U missed measured ones by 0.5 eV on average, and was about as often too wide as too narrow."], "caution": "Some of these results are doubtful; see the notes after them.", "structure": {"cell": {"a": 5.088, "b": 14.396, "c": 6.338, "beta": 93.11}, "sites": [["Co", "2a", 0, 0, 0], ["H", "4e", 0.0888, 0.1915, 0.1973], ["H", "4e", 0.2406, 0.5631, 0.1602], ["H", "4e", 0.2797, 0.7375, 0.6815], ["H", "4e", 0.4272, 0.5856, 0.3593], ["Se", "4e", 0.3039, 0.1722, 0.7755], ["Cl", "4e", 0.2338, 0.5554, 0.8184], ["O", "4e", 0.0574, 0.2407, 0.3017], ["O", "4e", 0.2465, 0.1177, 0.0017], ["O", "4e", 0.2442, 0.5741, 0.3124], ["O", "4e", 0.4536, 0.749, 0.6242]], "relaxed_in": "r²SCAN+U+rVV10 (U = 2.3 eV on Co)", "starting_structure": "a calculated one from the Materials Project"}, "values": {"magnetic_order": "antiferromagnetic", "kind_of_order_is_decided_in_this_method": true, "net_moment_μB_per_formula_unit": 0.0, "site_moments_μB": {"Co": [2.61, -2.61]}, "list_of_orders": [{"order": "the ground state's order (spins opposed in all of the Co–Co pairs at 5.09 Å, all at 6.34 Å and half at 7.86 Å)", "energy_meV_per_magnetic_atom": -1.2}, {"order": "spins opposed in none of the Co–Co pairs at 5.09 Å, all at 6.34 Å and half at 7.86 Å", "energy_meV_per_magnetic_atom": -1.2}, {"order": "spins opposed in all of the Co–Co pairs at 5.09 Å, none at 6.34 Å and none at 7.86 Å", "energy_meV_per_magnetic_atom": -0.1}, {"order": "spins opposed in all of the Co–Co pairs at 5.09 Å, none at 6.34 Å and half at 7.86 Å", "energy_meV_per_magnetic_atom": -0.1}, {"order": "parallel spins", "energy_meV_per_magnetic_atom": 0}]}, "ground_state": {"method": "r²SCAN+U+rVV10", "program": "dft", "energy_above_hull_meV_per_atom": 0}, "notes_on_the_results": {"notes": ["By their coarse meshes of k-points, the list's energies can be several meV off.", "Spins are opposed in all of the Co–Co pairs at 5.09 Å and in all at 6.34 Å. The spins form (1 0 −1) layers 2.0 Å apart, two up and two down.", "This is the lowest state found from nine collinear starts. The list's distances and energies, per Co, are from rougher runs with fewer k-points, on the structure relaxed from parallel spins. With the full k-points, and relaxed only where that promised a gain, this state lies 1.2 meV per Co below parallel spins. Relaxing this order promised next to no gain, so its structure is the one to which the parallel start relaxed. The list leaves out further states, from −0.1 up.", "The electrons with a U may settle in several states, and this is the lowest that a search found in this cell."]}}